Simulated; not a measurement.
{"formula": "RbCeScSe5", "space_group": "Cmcm", "property": "band gap", "method": {"name": "HSE06, without phonons or spin–orbit coupling, but for the values that name the coupling", "program": "dft", "known_error": "In our three tests on gaps that end in an empty f level, HSE06 without spin–orbit coupling lay 0 to 1.1 eV above the measured optical gap."}, "notes": ["HSE06's band edges were sought on its k-mesh, at points where the ground state's bands lie at or near their edges, and where its own levels pointed to a narrower gap. So a place that symmetry doesn't fix is usually taken from those bands, and is only rough.", "The change that spin–orbit coupling makes to the gap is from HSE06 made self-consistent with it.", "Coordinates of k are in the reciprocal axes of the conventional cell.", "The remaining notes are on the crystal's structure and ground state.", "r²SCAN leaves the 4f electron of trivalent Ce at the Fermi level, which can make an insulator a metal. A partly filled 4f shell has several states in r²SCAN, and a calculation can end in one that is up to 0.1 eV per atom above the lowest."], "caution": "The crystal's structure or ground state is in some doubt; see the notes after the results.", "values": {"band_gap_eV": 1.33, "gap_type": "indirect", "valence_top_at": "Γ", "conduction_bottom_at": "near k = (0.4, 1, 0)", "least_direct_gap_eV": 1.43, "least_direct_gap_at": "Γ", "band_gap_with_spin_orbit_eV": 1.14, "conduction_bottom_with_spin_orbit_at": "zone-boundary point k = (0.5, 0.5, 0)", "least_direct_gap_with_spin_orbit_eV": 1.28}, "structure": {"cell": {"a": 4.025, "b": 20.662, "c": 10.584}, "sites": [["Rb", "4c", 0, 0.1552, 0.25], ["Ce", "4c", 0, 0.3767, 0.25], ["Sc", "4a", 0, 0, 0], ["Se", "4c", 0, 0.9787, 0.25], ["Se", "8f", 0, 0.2113, 0.6383], ["Se", "8f", 0, 0.4119, 0.5185]], "relaxed_in": "r²SCAN+rVV10", "starting_structure": "a guess, made by putting other elements into another crystal's structure, and relaxing or resizing it with learned potentials"}, "ground_state": {"method": "r²SCAN+rVV10", "program": "dft", "energy_above_hull_meV_per_atom": 0, "band_gap_eV": 0.48, "magnetic_order": "none"}, "notes_on_the_results": {"notes": ["The remaining notes are on the crystal's structure and ground state.", "Its Ce comes out tetravalent, with no moment, which is doubtful in a compound without N, O, F or Cl: in our tests Ce was trivalent in all 30 such compounds that had a gap and a measured structure, though most of their formulas ask for that. So the real crystal, if it exists, may have moments on Ce, and then a narrower gap or none, whatever the method's usual error."]}, "run_times": {"this_property": ["HSE06 single point with band energies (16 atoms, 60 k-points, bands at 4 k-points): 5.8 min on 32 vCPUs (Intel Xeon).", "HSE06 single point with band energies (16 atoms, 10 k-points, bands at 5 k-points): 2.2 min on 16 vCPUs (AMD EPYC).", "r²SCAN+SOC single point with band energies (16 atoms, 48 k-points, with a search for the band edges over many further k-points): 57 s on 16 vCPUs (Intel Xeon).", "HSE06+SOC single point with band energies (16 atoms, 10 k-points, bands at 2 k-points): 10 min on 32 vCPUs (Intel Xeon).", "r²SCAN single point, 2 runs (16 atoms): 19 s (24 k-points) and 42 s (120 k-points) on 4 vCPUs (Intel Xeon).", "r²SCAN single point with band energies, 2 runs (16 atoms, 81 k-points): 15 s (bands at 26 k-points) and 27 s (bands at 87 k-points) on 16 vCPUs (Intel Xeon).", "r²SCAN single point with band energies (16 atoms, 81 k-points, bands at 7 k-points): 29 s on 4 vCPUs (Intel Xeon).", "Together these used 9.8 vCPU-hours."]}}